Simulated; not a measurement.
{"formula": "NbWMo2", "space_group": "Immm", "property": "relaxed structure and formation energy", "method": {"name": "r²SCAN", "program": "dft", "known_error": "On alloys and other crystals with few anions or none in our tests, it missed measured formation enthalpies by 0.05 eV per atom and volumes by 1.5% on average. Its competing phases and elements may have used one too. Put on one zero, their energies agreed within 0.13 meV per atom in nine of ten, but about one magnetic run in fifty ended in another state."}, "notes": ["A learned potential took the relaxation's first steps, and DFT finished it. No distortion of lower symmetry was looked for, except any that an order of spins or orbitals brings, so the crystal may be unstable against one.", "The values with spin–orbit coupling rest on a further run, with no atom moved. All the others leave it out.", "The hull is built from a list of measured and predicted phases of these elements, in the same method. Most of those were relaxed by a learned potential and then loosely by DFT, which in a few left the potential's cell as it was.", "In our tests the cohesive energies of 22 transition metals missed by 0.4 eV per atom on average, and a compound carries its elements' errors in proportion.", "The states at the Fermi level are averaged over about 0.1 eV.", "The formation energy is relative to bcc Nb, bcc W and bcc Mo."], "caution": "Some of these results are doubtful; see the notes after them.", "values": {"formation_energy_eV_per_atom": -0.064, "energy_above_hull_meV_per_atom": 43, "cohesive_energy_eV_per_atom": 6.48, "band_gap_eV": 0.0, "states_at_fermi_level_per_eV_per_atom": 0.41, "unenhanced_sommerfeld_coefficient_mJ_per_K2_per_mol_of_atoms": 0.96, "density_g_per_cm3": 11.99, "volume_Å3_per_atom": 16.22, "magnetic_order": "none", "formation_energy_with_spin_orbit_eV_per_atom": -0.057, "band_gap_with_spin_orbit_eV": 0.0, "states_at_fermi_level_with_spin_orbit_per_eV_per_atom": 0.41, "dimensions_of_bonding": 3, "is_polar": false, "nearest_neighbours_Å": {"W–Mo": 2.74, "Nb–W": 2.77}, "neighbours": {"Nb": "4 W at 2.77 Å, 8 Mo (4 at 2.77 and 4 at 3.17 Å) and 2 Nb at 3.19 Å", "W": "8 Mo (4 at 2.74 and 4 at 3.21 Å), 4 Nb at 2.77 Å and 2 W at 3.19 Å", "Mo": "4 W (2 at 2.74 and 2 at 3.21 Å), 6 Mo (4 at 2.77 and 2 at 3.19 Å) and 4 Nb (2 at 2.77 and 2 at 3.17 Å)"}, "lowest_mixture_of_other_formulas": [{"formula": "Nb2W3Mo4", "space_group": "P-3m1", "share_of_atoms": 0.75, "formation_energy_eV_per_atom": -0.096, "structure_is_from": "Alexandria"}, {"formula": "NbMo2", "space_group": "I4/mmm", "share_of_atoms": 0.25, "formation_energy_eV_per_atom": -0.114, "structure_is_from": "OQMD"}], "energy_above_that_mixture_meV_per_atom": 36}, "structure": {"cell": {"a": 3.188, "b": 4.526, "c": 8.994}, "sites": [["Nb", "2a", 0, 0, 0], ["W", "2c", 0.5, 0.5, 0], ["Mo", "4j", 0.5, 0, 0.2525]], "relaxed_in": "r²SCAN", "before_relaxation": {"source": "a calculated one, made by putting other elements into a structure from the Materials Project or the Crystallography Open Database and relaxing it with the learned potential PET-OMat", "space_group": "Immm", "cell": {"a": 3.2, "b": 4.553, "c": 9.034}, "sites": [["Nb", "2a", 0, 0, 0], ["W", "2c", 0.5, 0.5, 0], ["Mo", "4j", 0.5, 0, 0.2527]]}}, "notes_on_the_results": {"notes": ["The crystal lies 43 meV per atom above another structure of this formula, one from OQMD in space group Fm-3m. That structure has a formation energy of −0.107 eV per atom and 16.2 Å³ per atom, and is listed with 4 atoms in its primitive cell. On its own mesh of k-points, that structure's gap is zero in r²SCAN.", "No lower state came from starting with parallel spins."]}, "run_times": {"relaxation_and_ground_state": ["r²SCAN single point, 4 runs (4 atoms): from 8 s (480 k-points, light settings) to 11 s (480 k-points, spin-polarised, light settings) on 4 vCPUs, summing to 40 s.", "r²SCAN relaxation (4 atoms, 512 k-points, 8 steps): 19 s on 4 vCPUs (Intel Xeon).", "r²SCAN relaxation (4 atoms, 3,456 k-points, 8 steps): 24 s on 16 vCPUs (AMD EPYC).", "r²SCAN single point with band energies (4 atoms, 648 k-points, bands at 520 k-points): 22 s on 4 vCPUs (Intel Xeon).", "r²SCAN single point with density of states (4 atoms, 3,087 k-points): 11 s on 16 vCPUs (AMD EPYC).", "r²SCAN+SOC single point with density of states (4 atoms, 3,087 k-points): 31 s on 16 vCPUs (AMD EPYC).", "Together these used 23 vCPU-minutes."]}}